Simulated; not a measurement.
{"formula": "Y3CoBi", "space_group": "P2_1/m", "property": "plasma frequency and Fermi velocity", "method": {"name": "r²SCAN+rVV10", "program": "The DFT code and BoltzTraP2 26.3.1", "known_error": "In our tests on 28 metals, its plasma frequencies missed the measured ones by 13% in the median and were mostly too high, most of all in the magnets Fe and FeSn, at 1.7 and 2.6 times the measured."}, "notes": ["BoltzTraP2 interpolated the bands from 600 irreducible k-points. The sums over the Fermi surface are at 300 K, without spin–orbit coupling. The plasma frequency is Drude's, unscreened. All electrons are taken to have one mean free path λ, which isn't calculated. Correlations that make electrons heavier are left out.", "These are the figures of the magnetic order that is given, and can change much with that order.", "The remaining notes are on the crystal's structure and ground state.", "r²SCAN puts the magnetic metals Cr, Fe and Co too low in energy beside many of their compounds, so one that has been made can seem unstable, most of all where that element is among its competing phases.", "r²SCAN+rVV10 can give a metal moments that are too large, or that the real one lacks, and can choose the wrong order."], "structure": {"cell": {"a": 8.201, "b": 4.227, "c": 8.342, "beta": 116.55}, "sites": [["Y", "2e", 0.0495, 0.25, 0.2182], ["Y", "2e", 0.3175, 0.25, 0.8961], ["Y", "2e", 0.6636, 0.25, 0.4214], ["Co", "2e", 0.0436, 0.25, 0.5534], ["Bi", "2e", 0.6676, 0.25, 0.8099]], "relaxed_in": "r²SCAN+rVV10", "starting_structure": "a calculated one from the Alexandria database"}, "values": {"plasma_frequency_eV": 2.2, "rms_fermi_velocity_1e5_m_per_s": 2.56, "resistivity_times_mean_free_path_1e-16_ohm_m2": 28.6, "lowest_plasma_frequency_eV": 1.44, "highest_plasma_frequency_eV": 3.1, "resistivity_times_mean_free_path_along_best_axis_1e-16_ohm_m2": 14.7, "resistivity_times_mean_free_path_along_worst_axis_1e-16_ohm_m2": 64.0, "spin_polarisation_of_current_percent": 58}, "ground_state": {"method": "r²SCAN+rVV10", "program": "dft", "energy_above_hull_meV_per_atom": 37, "magnetic_order": "ferromagnetic"}, "notes_on_the_results": {"notes": ["The plasma frequency is 3.10 eV along b, 1.71 at 12° from c and 1.44 at 12° from the normal to the bc plane, with a root mean square of 2.20.", "The resistivity times λ is 14.7 × 10⁻¹⁶ Ω m² along b, 47.0 at 8° from c and 64.0 at 8° from the normal to the bc plane, with a harmonic mean of 28.6.", "The mean plasma frequency is 1.96 eV for the majority spin and 1.02 eV for the minority spin, which add in squares. In these sums the two spins have 0.46 and 0.27 states per eV and atom, with root-mean-square velocities of 2.86 and 1.94 × 10⁵ m/s. With one relaxation time, the current's spin polarisation is 58%, in favour of the majority spin."]}, "run_times": {"this_property": ["r²SCAN+rVV10 single point with band energies, 5 runs (10 atoms, 360 k-points, spin-polarised): from 43 s (bands at 91 k-points) to 92 s (bands at 320 k-points) on 16 vCPUs (AMD EPYC), summing to 6.0 min.", "BoltzTraP2, band interpolation and Boltzmann transport, 3 runs (10 atoms, 12 bands): from 4 s (91 irreducible k-points) to 4 s (600 irreducible k-points) on 4 vCPUs (Intel Xeon), summing to 12 s.", "Together these used 96 vCPU-minutes."]}}